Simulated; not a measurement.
{"formula": "Ca2PdPt3Ge4", "space_group": "P-4m2", "property": "relaxed structure and formation energy", "method": {"name": "r²SCAN", "program": "our DFT code", "known_error": "On alloys and other crystals with few anions or none in our tests, it missed measured formation enthalpies by 0.05 eV per atom and volumes by 1.5% on average. Its competing phases and elements may have used any of our builds. Put on one zero, their energies agreed within 0.13 meV per atom in nine of ten, but about one magnetic run in fifty ended in another state."}, "notes": ["A learned potential took the relaxation's first steps, and DFT finished it. No distortion of lower symmetry was looked for, except any that an order of spins or orbitals brings, so the crystal may be unstable against one.", "The values with spin–orbit coupling rest on a further run, with no atom moved. All the others leave it out. In our tests on six compounds, our DFT code and VASP differed by 0.01 eV per atom on average in the coupling's effect on the formation energy.", "The hull is built from a list of measured and predicted phases of these elements, in the same method. Most of those were relaxed by a learned potential and then loosely by DFT, which in a few left the potential's cell as it was.", "In our tests the cohesive energies of 22 transition metals missed by 0.4 eV per atom on average, and a compound carries its elements' errors in proportion.", "The states at the Fermi level are averaged over about 0.1 eV.", "A label such as Pt1 counts that element's sites, in the structure's order.", "The formation energy is relative to fcc Ca, fcc Pd (ferromagnetic in r²SCAN, unlike the real metal; the moments lower that metal by about 10 meV per Pd atom), fcc Pt and diamond Ge.", "Our list of phases has no other structure of this formula, so none was compared."], "structure": {"cell": {"a": 4.313, "c": 10.093}, "sites": [["Ca", "2g", 0, 0.5, 0.2527], ["Pd", "1a", 0, 0, 0], ["Pt", "1b", 0.5, 0.5, 0], ["Pt", "2g", 0, 0.5, 0.6271], ["Ge", "1c", 0.5, 0.5, 0.5], ["Ge", "1d", 0, 0, 0.5], ["Ge", "2g", 0, 0.5, 0.8712]], "relaxed_in": "r²SCAN", "before_relaxation": {"source": "a calculated one from the Alexandria database", "space_group": "P-4m2", "cell": {"a": 4.332, "c": 10.276}, "sites": [["Ca", "2g", 0, 0.5, 0.2521], ["Pd", "1a", 0, 0, 0], ["Pt", "1b", 0.5, 0.5, 0], ["Pt", "2g", 0, 0.5, 0.6298], ["Ge", "1c", 0.5, 0.5, 0.5], ["Ge", "1d", 0, 0, 0.5], ["Ge", "2g", 0, 0.5, 0.8711]]}}, "values": {"formation_energy_eV_per_atom": -0.821, "energy_above_hull_meV_per_atom": 0, "cohesive_energy_eV_per_atom": 4.9, "band_gap_eV": 0.0, "states_at_fermi_level_per_eV_per_atom": 0.43, "unenhanced_sommerfeld_coefficient_mJ_per_K2_per_mol_of_atoms": 1.01, "density_g_per_cm3": 9.4, "volume_Å3_per_atom": 18.78, "magnetic_order": "none", "formation_energy_with_spin_orbit_eV_per_atom": -0.808, "band_gap_with_spin_orbit_eV": 0.0, "states_at_fermi_level_with_spin_orbit_per_eV_per_atom": 0.42, "dimensions_of_bonding": 3, "is_polar": false, "nearest_neighbours_Å": {"Pt–Ge": 2.46, "Pd–Ge": 2.52, "Ca–Pt": 3.28}, "neighbours": {"Ca": "6 Pt (4 at 3.28 and 2 at 3.34 Å), 8 Ge at 3.30 Å and 2 Pd at 3.34 Å [1 more Ge at 3.85 Å]", "Pd": "4 Ge at 2.52 Å, 4 Pt at 3.05 Å and 4 Ca at 3.34 Å", "Pt1": "4 Ge at 2.52 Å, 4 Pd at 3.05 Å and 4 Ca at 3.34 Å", "Pt2": "5 Ge (1 at 2.46 and 4 at 2.51 Å) and 4 Ca at 3.28 Å", "Ge1 and Ge2": "4 Pt at 2.51 Å, 4 Ge at 3.05 Å and 4 Ca at 3.30 Å", "Ge3": "3 Pt (1 at 2.46 and 2 at 2.52 Å), 2 Pd at 2.52 Å and 4 Ca at 3.30 Å [1 more Ca at 3.85 Å]"}, "shortest_distances_of_other_pairs_Å": {"Pt–Pt": 3.99}, "lowest_mixture_of_other_formulas": [{"formula": "CaPt2Ge2", "space_group": "P2_1/c", "share_of_atoms": 0.5, "formation_energy_eV_per_atom": -0.848, "structure_is_from": "OQMD"}, {"formula": "CaPdPtGe2", "space_group": "P4/nmm", "share_of_atoms": 0.5, "formation_energy_eV_per_atom": -0.792, "structure_is_by_analogy": true}], "energy_above_that_mixture_meV_per_atom": -1}, "notes_on_the_results": {"notes": ["The relaxed crystal is itself among the listed phases, one from Alexandria.", "No lower state came from starting with parallel spins."]}, "run_times": {"relaxation_and_ground_state": ["The learned potential PET-MAD, first guess at the structure, which DFT may not use (10 atoms): 17 s on 4 vCPUs (AMD EPYC).", "Our DFT code, r²SCAN single point, 5 runs (10 atoms): from 12 s (192 k-points, light settings) to 41 s (486 k-points) on 4 vCPUs (AMD EPYC), summing to 2.0 min.", "Our DFT code, r²SCAN relaxation (10 atoms, 196 k-points, 8 steps): 42 s on 4 vCPUs (AMD EPYC).", "Our DFT code, r²SCAN relaxation (10 atoms, 486 k-points, 5 steps): 16 s on 16 vCPUs (AMD EPYC).", "Our DFT code, r²SCAN single point with band energies (10 atoms, 256 k-points, bands at 126 k-points): 18 s on 16 vCPUs (AMD EPYC).", "Our DFT code, r²SCAN single point with density of states (10 atoms, 147 k-points, 1,176-point k-mesh for the density of states): 42 s on 4 vCPUs (AMD EPYC).", "Our DFT code, r²SCAN+SOC single point with density of states (10 atoms, 147 k-points, 1,176-point k-mesh for the density of states): 49 s on 16 vCPUs (AMD EPYC).", "Together these used 37 vCPU-minutes."]}}